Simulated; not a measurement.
{"formula": "Mn4Pd5Cu", "space_group": "Pmmm", "property": "magnetic ground state among collinear orders", "method": {"name": "r²SCAN", "program": "dft", "known_error": "On metals of V to Ni other than oxides and halides in our tests, it told rightly whether a magnet has a net moment or is an antiferromagnet in 82 of 96, made strong magnets' net moments 14% too large on average, and gave moments to 13 of 22 that have no magnetic order. Its competing phases and elements may have used any of our builds. Put on one zero, their energies agreed within 0.13 meV per atom in nine of ten, but about one magnetic run in fifty ended in another state."}, "notes": ["The moments are spins alone, and a site's is that within a sphere whose radius is about 0.4 of its atom's shortest bond.", "A label such as Mn1 counts that element's sites, in the structure's order.", "Plain r²SCAN's moments in the antiferromagnetic metals that we tested were about right where the measured ones are large, but 1 to 2 μB too high where those are about 2 μB or less. Plain r²SCAN also gives moments, small or large, to many metals that have no magnetic order.", "r²SCAN's large moments on Mn made several metals' volumes over 5% too large in our tests."], "caution": "Some of these results are doubtful; see the notes after them.", "structure": {"cell": {"a": 2.848, "b": 3.577, "c": 14.172}, "sites": [["Mn", "2q", 0, 0, 0.102], ["Mn", "2q", 0, 0, 0.307], ["Pd", "1f", 0.5, 0.5, 0], ["Pd", "2t", 0.5, 0.5, 0.2019], ["Pd", "2t", 0.5, 0.5, 0.403], ["Cu", "1c", 0, 0, 0.5]], "relaxed_in": "r²SCAN", "starting_structure": "a calculated one from the Alexandria database"}, "values": {"magnetic_order": "antiferromagnetic", "kind_of_order_is_decided_in_this_method": true, "net_moment_μB_per_formula_unit": 0.0, "site_moments_μB": {"Mn1": [4.12, -4.12], "Mn2": [4.09, -4.09], "Cu": [0.05, -0.05]}, "list_of_orders": [{"order": "spins opposed in all of the Mn1–Mn1 pairs at 2.89 Å, all of the Mn1–Mn2 pairs at 2.91 Å, half of the Mn1–Mn1 pairs at 3.23 Å and all of the Mn2–Mn2 pairs at 5.47 Å", "energy_meV_per_magnetic_atom": -72}, {"order": "the ground state's order (spins opposed in all of the Mn1–Mn1 pairs at 2.89 Å, all of the Mn1–Mn2 pairs at 2.91 Å, half of the Mn1–Mn1 pairs at 3.23 Å and none of the Mn2–Mn2 pairs at 5.47 Å)", "energy_meV_per_magnetic_atom": -71}, {"order": "spins opposed in all of the Mn1–Mn1 pairs at 2.89 Å, all of the Mn1–Mn2 pairs at 2.91 Å, none of the Mn1–Mn1 pairs at 3.23 Å and all of the Mn2–Mn2 pairs at 5.47 Å", "energy_meV_per_magnetic_atom": -37}, {"order": "parallel spins", "energy_meV_per_magnetic_atom": 0}]}, "ground_state": {"method": "r²SCAN", "program": "dft", "energy_above_hull_meV_per_atom": 0}, "notes_on_the_results": {"notes": ["By their coarse meshes of k-points, the list's energies can be several meV off.", "The crystal's relaxation began in space group P4/mmm with 10 atoms in the primitive cell, and didn't keep that symmetry.", "Spins are opposed in all of the Mn1–Mn1 pairs at 2.85 Å and in all of the Mn2–Mn2 pairs at 2.85 Å.", "This is the lowest state found from 35 collinear starts. The list's distances and energies, per Mn, are from rougher runs with fewer k-points, on one structure from earlier in the search, far from the final one. With the two compared states relaxed and with the full k-points, this state lies 157 meV per Mn below parallel spins. The order that is lowest in the list ends 23 meV per Mn above this one. The list leaves out further states, from −24 up.", "This order ends lower than in the list, after a relaxation that strains the crystal by up to 12.7%."]}}